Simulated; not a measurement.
{"material": "amorphous Si₆₀P₂₆La₁₄ oxide", "family": "silicate glasses and oxynitrides", "design": {"base": "Si", "second": "La", "second_percent": 14, "third": "P", "third_percent": 26, "fourth": null, "fourth_percent": 0, "nitrogen": 0}, "nominal_atomic_percent": {"La": 4.58, "O": 67.32, "P": 8.5, "Si": 19.61}, "method": "One cell of this glass, which learned potentials quenched from the melt and DFT then relaxed. One cell's values scatter about the glass's. Springs kept the hot anions from pairing. So fast a quench leaves more disorder than a real glass has, and the composition may really crystallise or unmix. VASP then calculated the cells in r²SCAN+rVV10 at one k-point, without spin. A cell counts as relaxed if no force is over 0.15 eV/Å. A learned potential proposes how the ions follow a strain or a field, and directions in which it slides are pinned. That can leave one cell's modulus a fifth too high. The moduli are Voigt's averages, an upper bound. Neighbours are counted within 1.32 times the cation's usual distance to its three nearest anions, and their means are over the cations. The mean bond length averages each kind of bond's median. The formation energy is from the elements' crystals and molecules, whose runs had their own cutoff and k-meshes, with no correction. The electrons' responses are plain r²SCAN's. The spectrum is of independent electrons on a finer mesh, with the empty bands raised by HSE06's shift. Tauc's line is fitted where α is 30,000 to 200,000 per cm, and no gap is given where it ends well below the cells' lowest transitions. The index is at 633 nm, from ε∞ in a finite field, with that spectrum's dispersion.", "check_against_measurements": {"summary": "Against measurements on dense films and bulk glasses of oxides and oxynitrides, this method's mean error, and its root-mean-square error in a change, were: density 1% low and 5% (45 cases); Young's modulus 18% low and 21% (29 cases); index 1% high and 3% (34 cases); dielectric constant κ 3% low and 37% (76 cases); Tauc gap 13% low and 23% (31 cases, and 1 with no value). Over amorphous materials of all sorts, they were 1% high and 2% for 50 bond lengths, and 1% high and 13% for 53 coordination numbers. No formation energy or thermal conductivity was compared.", "properties": {"density": {"bar": "met", "least_change_taken_as_resolved": "12%"}, "Young's modulus": {"bar": "missed, with an error in a change of 21% (23% among films), against a bar of 11% and 64% for predicting no change", "least_change_taken_as_resolved": "26%"}, "refractive index": {"bar": "missed, with an error in a change of 4.1% among films, against a bar of 3.5% and 19% for predicting no change", "least_change_taken_as_resolved": "7%"}, "dielectric constant κ": {"bar": "missed, with an error in a change of 37% (45% among films), against a bar of 15% and 90% for predicting no change", "least_change_taken_as_resolved": "57%"}, "Tauc gap": {"bar": "missed, with an error in a change of 23%, against a bar of 9% and 39% for predicting no change", "least_change_taken_as_resolved": "26%"}, "mean bond length": {"bar": "missed, with an error in a change of 2.7% among films, against a bar of 2% and 22% for predicting no change", "least_change_taken_as_resolved": "4%"}, "mean coordination number": {"bar": "missed, with an error in a change of 13% (15% among films), against a bar of 10% and 69% for predicting no change", "least_change_taken_as_resolved": "17%"}}}, "atoms_in_the_cell": {"La": 4, "O": 66, "P": 8, "Si": 20}, "density_g_per_cm3": 2.888, "youngs_modulus_gpa": 71.947, "mean_coordination": 4.469, "mean_bond_length_angstrom": 1.781, "formation_energy_ev_per_atom": -2.905, "bulk_modulus_gpa": 47.585, "shear_modulus_gpa": 28.825, "failures": [], "structure_from_the_learned_potential": {"cubic_cell_side_angstrom": 11.156, "positions_angstrom": {"La": [[10.697, 3.699, 8.117], [6.384, 0.741, 1.844], [2.995, 9.686, 1.742], [8.987, 7.377, 10.57]], "O": [[9.962, 4.628, 6.197], [8.284, 1.207, 5.596], [8.033, 6.435, 5.943], [5.154, 10.516, 0.382], [10.836, 1.181, 3.045], [2.126, 4.648, 9.732], [8.689, 2.366, 7.802], [2.173, 5.636, 1.02], [0.403, 5.186, 2.927], [1.005, 9.501, 6.379], [1.593, 3.274, 6.764], [8.222, 6.423, 8.454], [9.607, 4.274, 1.464], [3.612, 5.195, 7.599], [4.449, 1.225, 5.405], [7.117, 9.119, 2.757], [2.72, 7.597, 5.686], [4.137, 7.926, 3.326], [5.162, 3.593, 6.271], [6.355, 6.466, 2.801], [6.357, 1.549, 7.264], [1.97, 0.77, 1.959], [7.257, 9.109, 11.015], [6.094, 5.792, 7.384], [3.376, 10.034, 5.516], [10.417, 8.893, 0.39], [9.331, 9.045, 8.617], [5.277, 8.26, 1.247], [6.84, 8.172, 7.177], [1.315, 2.019, 8.863], [0.686, 3.493, 0.46], [3.117, 8.932, 7.986], [7.292, 4.063, 2.5], [8.948, 2.539, 3.655], [8.119, 11.051, 7.712], [4.719, 4.479, 9.916], [7.514, 5.877, 0.46], [10.612, 0.384, 5.306], [9.302, 0.084, 9.87], [6.428, 2.167, 3.781], [5.182, 4.798, 1.191], [4.606, 5.89, 5.201], [3.421, 6.865, 9.582], [0.53, 10.034, 2.278], [11.001, 0.658, 0.622], [7.574, 4.079, 5.015], [10.633, 11.088, 7.839], [9.164, 5.642, 3.78], [10.292, 5.059, 10.081], [8.617, 11.076, 3.431], [2.648, 5.934, 3.622], [9.794, 8.694, 3.154], [5.942, 10.347, 5.825], [3.328, 3.332, 0.492], [9.751, 2.581, 10.49], [5.676, 2.532, 0.183], [1.712, 0.768, 6.723], [8.347, 1.043, 0.941], [1.174, 7.728, 2.271], [3.643, 2.002, 7.74], [8.279, 9.226, 5.206], [6.027, 8.036, 4.69], [2.68, 9.162, 10.705], [5.115, 8.69, 9.845], [10.084, 6.822, 1.59], [4.749, 10.714, 3.348]], "P": [[4.798, 3.722, 0.147], [7.519, 3.18, 3.748], [0.511, 0.411, 2.01], [7.349, 6.702, 7.305], [9.375, 10.508, 8.54], [2.054, 2.075, 7.555], [7.9, 1.349, 7.047], [5.778, 9.149, 0.037]], "Si": [[0.394, 10.992, 6.479], [4.905, 2.074, 6.664], [10.049, 5.472, 2.457], [9.566, 1.085, 11.126], [10.314, 3.933, 0.063], [6.669, 5.379, 1.673], [5.845, 7.998, 2.992], [8.485, 9.46, 3.607], [3.484, 8.484, 9.53], [2.568, 9.014, 6.453], [3.572, 6.906, 4.489], [6.773, 8.972, 5.728], [4.841, 5.122, 6.564], [3.486, 5.339, 9.184], [4.645, 10.845, 4.939], [9.545, 1.03, 4.2], [2.023, 4.276, 0.165], [1.595, 6.149, 2.447], [8.822, 5.163, 5.27], [10.805, 8.436, 1.864]]}}, "structure_relaxed_by_dft": {"cubic_cell_side_angstrom": 11.166, "positions_angstrom": {"La": [[10.702, 3.723, 8.138], [6.402, 0.741, 1.834], [3.007, 9.7, 1.741], [9.003, 7.388, 10.576]], "O": [[9.946, 4.623, 6.214], [8.3, 1.202, 5.601], [8.023, 6.437, 5.955], [5.166, 10.517, 0.393], [10.825, 1.176, 3.018], [2.117, 4.649, 9.741], [8.708, 2.355, 7.803], [2.151, 5.645, 1.015], [0.396, 5.209, 2.946], [1.018, 9.516, 6.364], [1.602, 3.285, 6.804], [8.207, 6.442, 8.468], [9.617, 4.278, 1.485], [3.614, 5.203, 7.609], [4.456, 1.233, 5.398], [7.132, 9.11, 2.756], [2.722, 7.606, 5.68], [4.142, 7.937, 3.323], [5.165, 3.598, 6.281], [6.352, 6.466, 2.806], [6.372, 1.553, 7.252], [1.968, 0.768, 1.966], [7.26, 9.112, 11.017], [6.088, 5.807, 7.392], [3.401, 10.041, 5.526], [10.428, 8.91, 0.389], [9.329, 9.06, 8.634], [5.285, 8.262, 1.245], [6.835, 8.18, 7.179], [1.33, 2.007, 8.89], [0.682, 3.486, 0.478], [3.118, 8.929, 7.994], [7.304, 4.066, 2.508], [8.953, 2.545, 3.664], [8.122, 11.062, 7.719], [4.711, 4.475, 9.934], [7.533, 5.88, 0.471], [10.638, 0.394, 5.288], [9.336, 0.106, 9.851], [6.442, 2.163, 3.776], [5.191, 4.794, 1.19], [4.613, 5.897, 5.204], [3.427, 6.864, 9.598], [0.531, 10.047, 2.279], [11.024, 0.651, 0.61], [7.572, 4.081, 5.012], [10.631, 11.082, 7.817], [9.165, 5.66, 3.79], [10.309, 5.068, 10.116], [8.611, 11.082, 3.437], [2.66, 5.938, 3.612], [9.815, 8.711, 3.161], [5.966, 10.367, 5.818], [3.325, 3.346, 0.5], [9.752, 2.587, 10.513], [5.667, 2.531, 0.184], [1.707, 0.783, 6.733], [8.375, 1.009, 0.943], [1.18, 7.745, 2.278], [3.647, 1.992, 7.743], [8.292, 9.22, 5.208], [6.023, 8.051, 4.691], [2.68, 9.158, 10.724], [5.112, 8.7, 9.861], [10.094, 6.84, 1.599], [4.765, 10.722, 3.343]], "P": [[4.795, 3.723, 0.152], [7.525, 3.181, 3.749], [0.51, 0.411, 2.002], [7.341, 6.711, 7.313], [9.381, 10.52, 8.536], [2.056, 2.076, 7.58], [7.91, 1.347, 7.049], [5.784, 9.151, 0.037]], "Si": [[0.4, 11.007, 6.47], [4.91, 2.075, 6.665], [10.053, 5.489, 2.467], [9.587, 1.077, 11.126], [10.318, 3.933, 0.083], [6.676, 5.379, 1.677], [5.849, 8.003, 2.991], [8.494, 9.465, 3.607], [3.484, 8.483, 9.539], [2.58, 9.021, 6.456], [3.578, 6.909, 4.488], [6.78, 8.981, 5.73], [4.841, 5.128, 6.57], [3.482, 5.338, 9.194], [4.661, 10.861, 4.939], [9.547, 1.031, 4.196], [2.012, 4.278, 0.166], [1.594, 6.159, 2.451], [8.816, 5.17, 5.277], [10.824, 8.457, 1.867]]}}, "run_times": ["melt and quench on the learned potential PET-MAD-S 1.6 (with VASP's single points, to correct its pressure), 6 runs (98 to 104 atoms): 5,772 to 11,095 s each on 4 vCPUs (AMD EPYC).", "r²SCAN+rVV10 relaxation in VASP, 6 runs (98 to 104 atoms): 341 to 1,230 s each on 16 vCPUs (AMD EPYC, Intel Xeon).", "r²SCAN response to a field in VASP, 4 runs (98 to 104 atoms): 1,299 to 3,366 s each on 16 vCPUs (AMD EPYC, Intel Xeon).", "r²SCAN response to a field in VASP (again, by damped steps, as the Born charges had missed their sum rule), 3 runs (98 to 104 atoms): 1,577 to 2,624 s each on 16 vCPUs (AMD EPYC, Intel Xeon).", "r²SCAN+rVV10 force constants in VASP, 4 runs (98 to 104 atoms): 582 to 738 s each on 16 vCPUs (AMD EPYC, Intel Xeon).", "r²SCAN+rVV10 elastic constants in VASP, 6 runs (98 to 104 atoms): 847 to 2,124 s each on 16 vCPUs (AMD EPYC, Intel Xeon).", "HSE06 levels in VASP, 4 runs (98 to 104 atoms): 146 to 261 s each on 16 vCPUs (AMD EPYC, Intel Xeon).", "r²SCAN optical spectrum in VASP, 4 runs (98 to 104 atoms): 507 to 1,282 s each on 16 vCPUs (AMD EPYC, Intel Xeon)."]}